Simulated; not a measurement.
{"formula": "TeS2O8", "space_group": "C2/m", "property": "effective masses", "method": {"name": "r²SCAN+rVV10 without spin–orbit coupling or phonons, as the bare bands' conductivity masses, averaged over each edge's carriers at 300 K", "program": "The DFT code and BoltzTraP2 26.3.1", "known_error": "We have no test on bands as narrow as its holes', whose masses depend strongly on the functional, and whose real carriers often hop as small polarons, while in our tests the electrons' masses of 12 semiconductors were 8% off HSE06's."}, "notes": ["A carrier's mass is the harmonic mean over directions.", "The distance to the next band is the least at one k-point, among the states within 0.1 eV of the edge.", "Spin–orbit coupling on its heavy atoms can change the masses markedly.", "Coordinates of k are in the reciprocal axes of the conventional cell.", "The remaining notes are on the crystal's structure and ground state.", "The gap in r²SCAN+rVV10 is typically 20 to 30% too narrow, by our tests."], "caution": "Some of these results are doubtful; see the notes after them.", "values": {"electron_mass_mₑ": 1.0, "electron_masses_by_direction_mₑ": {"at 14° from the normal to the ab plane": 0.7, "at 14° from a": 0.92, "along b": 2.6}, "electron_density_of_states_mass_mₑ": 1.2, "effective_density_of_conduction_states_at_300_K_per_cm3": 3.1e+19, "conduction_bottom_at": "zone-boundary point k = (0, 0, 0.5)", "distance_to_the_next_conduction_band_eV": 2.27, "hole_mass_mₑ": 7.2, "hole_masses_by_direction_mₑ": {"at 3° from the normal to the ab plane": 4.0, "at 3° from a": 8.1, "along b": 23}, "hole_density_of_states_mass_mₑ": 14, "effective_density_of_valence_states_at_300_K_per_cm3": 1.4e+21, "valence_top_at": "near k = (0.67, 0, −0.21)", "distance_to_the_next_valence_band_eV": 0.38}, "structure": {"cell": {"a": 9.919, "b": 6.118, "c": 4.952, "beta": 103.39}, "sites": [["Te", "2a", 0, 0, 0], ["S", "4i", 0.2023, 0, 0.6743], ["O", "4i", 0.1683, 0, 0.3615], ["O", "4i", 0.349, 0, 0.7748], ["O", "8j", 0.1292, 0.1923, 0.7712]], "relaxed_in": "r²SCAN+rVV10", "starting_structure": "a calculated one from the Alexandria database"}, "ground_state": {"method": "r²SCAN+rVV10", "program": "dft", "energy_above_hull_meV_per_atom": 100, "magnetic_order": "none"}, "notes_on_the_results": {"notes": ["HSE06 puts the valence top near k = (0.05, 0.48, −0.49), so the holes' masses may differ from these."]}, "run_times": {"this_property": ["r²SCAN+rVV10 single point with band energies, 5 runs (11 atoms, 64 k-points): from 5 s (bands at 116 k-points) to 10 s (bands at 320 k-points) on 16 vCPUs (AMD EPYC), summing to 40 s.", "r²SCAN+rVV10 single point with band energies (11 atoms, 64 k-points, bands at 1 k-point): 7 s on 4 vCPUs (AMD EPYC).", "BoltzTraP2, band interpolation and Boltzmann transport (11 atoms, 3 bands, 638 irreducible k-points): 9 s on 4 vCPUs (AMD EPYC).", "Together these used 12 vCPU-minutes."]}}